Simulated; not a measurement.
{"formula": "Ca2Ag3Zn", "space_group": "Fmmm", "property": "Bader charges", "method": {"name": "r²SCAN, with Bader's analysis of the density", "program": "our DFT code", "known_error": "In our tests on over 100 crystals, our DFT code's and VASP's mean charges of an element differed by 0.01 e in the median, and by about 0.3 e at most, in perchlorates, where our DFT code's match a calculation with all the electrons."}, "notes": ["A Bader charge is not an oxidation state: in a salt it's usually smaller, and in an alloy it also counts how the atoms share the space.", "Our own script averages the atoms' charges, and gives any maximum of the density on a bond between two like atoms of a non-metal or metalloid to those atoms.", "Electrons between the atoms, as in an electride, count as an atom's unless the density has a maximum there."], "caution": "The crystal's structure or ground state is in some doubt; see the notes after the results.", "structure": {"cell": {"a": 7.418, "b": 9.254, "c": 16.072}, "sites": [["Ca", "8f", 0.25, 0.25, 0.25], ["Ca", "8g", 0.2477, 0, 0], ["Ag", "8i", 0, 0, 0.1713], ["Ag", "16m", 0, 0.243, 0.4145], ["Zn", "8i", 0, 0, 0.333]], "relaxed_in": "r²SCAN", "starting_structure": "a calculated one from the Alexandria database"}, "values": {"mean_charges_e": {"Ca": 1.4, "Ag": -0.82, "Zn": -0.34}, "mean_basin_volumes_Å3": {"Ca": 14.8, "Ag": 28.5, "Zn": 22.8}}, "ground_state": {"method": "r²SCAN", "program": "our DFT code", "energy_above_hull_meV_per_atom": 33, "magnetic_order": "none"}, "notes_on_the_results": {"notes": ["The remaining notes are on the crystal's structure and ground state.", "The crystal lies 33 meV per atom above another structure of this formula, one from OQMD in space group Cm."]}, "run_times": {"this_property": ["Our DFT code, r²SCAN single point with Bader charges (12 atoms, 320 k-points): 13 s on 16 vCPUs (AMD EPYC)."]}}